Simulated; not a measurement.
{"formula": "Ba2CeNpS6", "space_group": "P2_1/c", "property": "Mössbauer parameters", "of": {"nucleus": "237Np"}, "method": {"name": "r²SCAN+rVV10", "program": "dft", "known_error": "In our tests its isomer shifts missed 6 measured ones by 6 mm/s on average, of a range of 92."}, "notes": ["The parameters are for atoms at rest. They are calculated with harder PAW data than usual. Velocities are for the γ ray of 59.54 keV. The coupling is eQVzz, for the ground level's tabulated quadrupole moment Q of +3886 mb (Stone, IAEA, INDC(NDS)-0833, 2021).", "The isomer shift is against NpAl₂, from the density at the nucleus by a straight line that is fitted to the measured shifts of 6 sites. So few sites, of which only one is in a metal, make the known error itself unsure. The one of Np(VI) was missed by 16 mm/s when it was left out of the fit. We haven't compared this nucleus's calculated couplings with measured ones.", "Spin–orbit coupling is left out, which can move the gradients at and beside Ce and Np. In our tests it moved some heavy elements' by next to nothing, and Bi's in Bi₂Se₃ by over half.", "The gradients are those of the magnetic state, whose order, uneven filling of the orbitals or slight distortion can give a site a gradient or an asymmetry that the structure's symmetry forbids.", "The remaining notes are on the crystal's structure and ground state.", "r²SCAN leaves the 4f electron of trivalent Ce at the Fermi level, which can make an insulator a metal. A partly filled 4f shell has several states in r²SCAN, and a calculation can end in one that is up to 0.1 eV per atom above the lowest.", "A partly filled 5f shell has several states in r²SCAN, and a calculation can end in one that is up to 0.1 eV per atom above the lowest, with another gap and another ranking of the magnetic orders.", "The ground state's moments on neptunium are the spins alone, without the orbital moments that spin–orbit coupling brings. The real moments on neptunium, and their order, may be quite different, or they may vanish.", "r²SCAN puts the filled 5f levels of neptunium too high and the empty ones too low, so the real gap may be much wider than r²SCAN's.", "With spin–orbit coupling a gap in r²SCAN+rVV10 is usually too narrow, so it needn't be nearer the real one than the gap without.", "r²SCAN+rVV10 can choose the wrong magnetic order, or give one to a crystal that really has none."], "caution": "The crystal's structure or ground state is in some doubt; see the notes after the results.", "values": {"sites": {"Np": {"isomer_shift_mm_per_s": -6, "quadrupole_coupling_mm_per_s": null}}}, "structure": {"cell": {"a": 7.21, "b": 7.482, "c": 12.627, "beta": 124.82}, "sites": [["Ba", "4e", 0.2669, 0.0618, 0.75], ["Ce", "2a", 0, 0, 0], ["Np", "2d", 0.5, 0, 0.5], ["S", "4e", 0.1632, 0.0214, 0.2515], ["S", "4e", 0.2483, 0.7003, 0.0465], ["S", "4e", 0.3481, 0.2035, 0.0464]], "relaxed_in": "r²SCAN+rVV10", "starting_structure": "a calculated one from the Alexandria database"}, "ground_state": {"method": "r²SCAN+rVV10", "program": "dft", "energy_above_hull_meV_per_atom": 8, "magnetic_order": "ferromagnetic", "kind_of_order_is_decided_in_this_method": false}, "notes_on_the_results": {"notes": ["At Np the calculation gives a quadrupole coupling eQVzz of −6.02 mm/s, from Vzz = −3.08 at 42° to its shortest bond (to S) and η = 0.89, with Vzz in 10²¹ V/m².", "No quadrupole coupling is given as a value, since the f shell may be partly filled, and this calculation can't be relied on for which of its orbitals are filled.", "No hyperfine field is given, since at Np it usually comes mostly from the 5f electrons' orbital moment, which needs spin–orbit coupling.", "The remaining notes are on the crystal's structure and ground state.", "The magnetic order is undecided, since the lowest states are too close to rank with confidence. The spins lie 7.2 Å or more apart and hardly couple, so they would be paramagnetic at all but the lowest temperatures.", "The gap depends on the order: in r²SCAN+rVV10 and on the same k-points, another state, with opposed spins and no net moment, has a gap that is 0.09 eV wider.", "Its Ce comes out tetravalent, with no moment, which is doubtful in a compound without N, O, F or Cl: in our tests Ce was trivalent in all 30 such compounds that had a gap and a measured structure, though most of their formulas ask for that. So the real crystal, if it exists, may have moments on Ce, and then a narrower gap or none, whatever the method's usual error."]}, "run_times": {"this_property": ["r²SCAN+rVV10 single point with electric field gradients (20 atoms, 80 k-points, spin-polarised, 800 eV cutoff): 14 min on 16 vCPUs (Intel Xeon)."]}}